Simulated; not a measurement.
{"formula": "Li2BeF4", "space_group": "R-3", "property": "relaxed structure and ground state", "method": {"name": "PBEsol", "program": "dft", "in_general": "The crystal is relaxed with density functional theory in a plane-wave PAW code, using PBEsol, a GGA functional, with spin. DFT starts from a learned potential's guess (PET-MAD or PET-OMat) where that lies near the starting structure, and from the starting structure too where the guess goes far. A few collinear magnetic orders are tried wherever a moment survives, and the relaxation keeps the starting symmetry unless such an order lowers it. All this is at 0 K, for perfectly ordered crystals, without zero-point energy, spin–orbit coupling, a Hubbard U or long-range dispersion forces."}, "structure": {"cell": {"a": 13.334, "c": 8.906}, "sites": [["Li", "18f", 0.0154, 0.2075, 0.0849], ["Li", "18f", 0.0207, 0.2146, 0.4184], ["Be", "18f", 0.0148, 0.2112, 0.7505], ["F", "18f", 0.0052, 0.3228, 0.7507], ["F", "18f", 0.0751, 0.204, 0.8963], ["F", "18f", 0.0814, 0.2086, 0.6072], ["F", "18f", 0.1048, 0.2157, 0.2515]], "relaxed_in": "PBEsol", "starting_structure": "a measured one from the Crystallography Open Database", "before_relaxation": {"space_group": "R-3", "cell": {"a": 13.29, "c": 8.91}, "sites": [["Li", "18f", 0.0163, 0.2073, 0.0849], ["Li", "18f", 0.0215, 0.2154, 0.4184], ["Be", "18f", 0.0155, 0.2117, 0.7507], ["F", "18f", 0.0059, 0.3232, 0.7514], ["F", "18f", 0.075, 0.2035, 0.8959], ["F", "18f", 0.0818, 0.2092, 0.6077], ["F", "18f", 0.1058, 0.2163, 0.2519]]}}, "values": {"volume_Å3_per_atom": 10.88, "density_g_per_cm3": 2.16, "formation_energy_eV_per_atom": -3.109, "band_gap_eV": 7.73, "least_direct_gap_eV": 7.74, "magnetic_order": "none"}, "measured": ["Measured at an unlisted temperature: a = 13.290 Å and c = 8.910 Å (Burns and Gordon, Acta Crystallographica 20, 135, 1966; COD 2310361). The relaxed volume is 0.6% larger. In the measured cell, the relaxed fractional coordinates put every atom within 0.02 Å of its measured place."], "notes_on_the_results": {"notes": ["Relaxed Li₂BeF₄: space group R-3, 42 atoms in the primitive cell, 10.88 Å³ per atom, 2.16 g/cm³", "Neighbours: Li1 and Li2 have 4 F at 1.85 to 1.90 Å [LiF₄ tetrahedron, angles 104 to 117°]. Be has 4 F (3 at 1.56 and 1 at 1.57 Å) [BeF₄ tetrahedron]. F1, F2, F3 and F4 have 1 Be at 1.56 to 1.57 Å and 2 Li at 1.85 to 1.90 Å. The shortest Li–Be distance is 2.96 Å and Li–Li 2.97 Å.", "Formation energy: −3.109 eV per atom, from bcc Li (space group Im-3m), hcp Be (space group P6_3/mmc) and F₂ molecules.", "Magnetism: no moments survive from a start with parallel spins.", "Band gap (PBEsol): 7.73 eV, indirect, from a point near k = (0, 0.06, 0.33) to Γ. At their nearest, the two edges' k-points lie 0.23 Å⁻¹ apart. The least direct gap is 7.74 eV, at Γ. Here k is in the reciprocal axes of the conventional cell."]}, "run_times": {"this_calculation": ["The learned potential PET-MAD, first guess at the structure, which DFT may not use (42 atoms): 11 s on 4 vCPUs (AMD EPYC).", "PBEsol single point (42 atoms, 3×3×3 k-mesh, spin-polarised): 13 s on 4 vCPUs (AMD EPYC).", "PBEsol single point (42 atoms, 5×5×5 k-mesh): 11 s on 16 vCPUs (Intel Xeon).", "PBEsol relaxation (42 atoms, 3×3×3 k-mesh, 5 steps): 5 s on 16 vCPUs (AMD EPYC).", "PBEsol single point with band energies, 3 runs (42 atoms, 3×3×3 k-mesh): from 7 s (bands at 47 k-points) to 9 s (bands at 22 k-points) on 16 vCPUs, summing to 23 s.", "Together these used 12 vCPU-minutes."]}}